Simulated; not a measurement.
{"reaction": "ZnCl(NH2) → ZnCl + NH2", "what": "Loss of NH2 from amidochlorozinc as a radical, in the gas", "ligands": {"NH2": "amido"}, "about": "Each species is calculated as one uncharged molecule in vacuum, in its lowest form found, whatever its form in a real solid, liquid or vapour. Molecules are chosen to fill series, and some have never been made.", "series": ["Loss of NH2 from MCl(NH2) as a radical, in the gas", "Loss of X from ZnClX as a radical, in the gas", "Loss of NH2 from Zn(NH2)Z as a radical, in the gas"], "method": {"program": "The DFT code, in Gaussian basis sets, with all electrons and scalar relativity (X2C).", "structures": "Shapes, conformers and spins were searched with the learned potential OrbMol-v2. The lowest few of each spin were then relaxed in PBE0-D3(BJ), which also gave the harmonic vibrations. That used x2c-TZVPPall on C and H, and the energies' basis on other atoms.", "energies": "Single points on those structures, each with a search for lower electronic states, in x2c-TZVPPall (quadruple zeta from K on) with added diffuse functions, and with no counterpoise correction. Open shells are unrestricted, and so is a singlet where that lowers it. Each species has the spin that is lowest in ωB97M-V, which is the main method. ωB97M(2) is a double hybrid.", "CCSD(T)": "On restricted Hartree–Fock orbitals, in x2c-TZVPPall, plus MP2's change on going to x2c-QZVPPall with added diffuse functions. Hf to Hg instead have cc-pwCVTZ-PP and cc-pwCVQZ-PP, with core potentials. The valence is correlated, with any shells just under it, and the rest is frozen. It isn't extrapolated to a complete basis.", "thermal_terms": "An ideal gas at 1 bar, of rigid rotors with PBE0-D3(BJ)'s unscaled harmonic vibrations. The entropy of modes under about 100 cm⁻¹ is damped by Grimme's formula. Only one conformer counts, so entropies and free energies of floppy molecules are rough. All the methods share these terms, and the spin–orbit shift.", "charges_and_bond_orders": "Intrinsic charges and spin populations come from the DFT code's own form of intrinsic atomic orbitals, and bond orders are Wiberg–Mayer indices in similar orbitals.", "spin_orbit_coupling": "Only degenerate radicals' first-order lowering is counted, from their PBE0 orbitals, or for a free atom from the DFT code's built-in PBE atom."}, "check_against_measurements": "This reaction counts as unchecked, as the check had too few cases like it. On 36 measured main-group bond enthalpies (nearly all to H, halogens or alkyls, and none of them to Ga or In), ωB97M-V is off by a mean of 10 kJ/mol (3.1%), and passes the marks that were set beforehand.", "check_of_the_search": "Of 139 random reactions that were searched again, with 2.5 times the effort and other random starts, 0 of 263 species and 2 of 32 saddles came out over 4 kJ/mol lower. The largest fall in a barrier was 41 kJ/mol (13%). The reaction enthalpies moved by a mean of 0.1 kJ/mol (0.04%). That leaves out 1 whose repeat hadn't ended.", "products_less_reactants": {"enthalpy_at_298_K_kJ_per_mol": {"ωB97M-V": 344.9, "PBE0-D3(BJ)": 330.6, "r²SCAN-D4": 327.6, "ωB97M(2)": 349.9, "CCSD(T)": 354.9}, "agreement": "The 5 values agree on its sign. They span 27 kJ/mol, or 8% of ωB97M-V's.", "its_parts_kJ_per_mol": {"ωB97M-V electronic energy": 356.5, "spin–orbit shift": 0.0, "PBE0-D3(BJ) zero-point energy": -15.7, "heating to 298 K": 4.1}, "PBE0-D3(BJ)_entropy_at_298_K_J_per_mol_K": 144, "ωB97M-V_Gibbs_energy_at_1_bar_kJ_per_mol": {"298 K": 302, "500 K": 272, "700 K": 243}, "D3(BJ)_dispersion's_part_of_PBE0's_value_kJ_per_mol": 3.0}, "the_broken_bond_in_PBE0-D3(BJ)": {"ligand": "NH2", "distances_Å": {"Zn–N": 1.801}, "bond_order": 0.59, "relaxed_force_constant_N_per_m": 307, "ligand's_intrinsic_charge_e": -0.64, "ligand's_Bader_charge_e": -0.49, "electronic_energy_to_part_the_unrelaxed_fragments_kJ_per_mol": 346, "their_relaxation_afterwards_kJ_per_mol": {"the rest": -3, "the ligand": -2}}, "ceilings_on_the_rate": {"method": "A rough ceiling, as no path was searched: the equilibrium constant, times the rate at which the two products would rejoin if every collision of hard spheres 5 Å across did so, and at most kT/h. A barrier to rejoining, a change of spin or the need to line up makes the real rate lower, perhaps by powers of ten. It's the forward rate alone, in the high-pressure limit, so a small molecule at a reactor's pressure can be far slower, and a surface far faster. The rates aren't checked against measurements, and an error of 10 kJ/mol changes one 8-fold at 300 °C. The methods share their entropies, whose error can be tenfold too, and isn't in the spread.", "200 °C": {"log10_of_the_rate_per_s": {"ωB97M-V": -20.5, "PBE0-D3(BJ)": -18.9, "r²SCAN-D4": -18.6, "ωB97M(2)": -21.0, "CCSD(T)": -21.6}, "spread_across_methods_in_powers_of_ten": 3.0, "in_ωB97M-V": {"set_by": "the products' parting", "ΔH_kJ_per_mol": 345, "log10_of_the_prefactor_of_exp(−ΔH/RT)_per_s": 17.5}}, "300 °C": {"log10_of_the_rate_per_s": {"ωB97M-V": -13.9, "PBE0-D3(BJ)": -12.6, "r²SCAN-D4": -12.3, "ωB97M(2)": -14.3, "CCSD(T)": -14.8}, "spread_across_methods_in_powers_of_ten": 2.5, "in_ωB97M-V": {"set_by": "the products' parting", "ΔH_kJ_per_mol": 344, "log10_of_the_prefactor_of_exp(−ΔH/RT)_per_s": 17.5}}, "400 °C": {"log10_of_the_rate_per_s": {"ωB97M-V": -9.3, "PBE0-D3(BJ)": -8.1, "r²SCAN-D4": -7.9, "ωB97M(2)": -9.6, "CCSD(T)": -10.0}, "spread_across_methods_in_powers_of_ten": 2.1, "in_ωB97M-V": {"set_by": "the products' parting", "ΔH_kJ_per_mol": 343, "log10_of_the_prefactor_of_exp(−ΔH/RT)_per_s": 17.4}}}, "species": [{"species": "ZnCl(NH2)", "name": "amidochlorozinc", "formula": "H2ClNZn", "spin": "singlet", "starts_relaxed": {"by the learned potential": 24, "by DFT, until clearly higher": 3}, "in_PBE0-D3(BJ)": {"bonds_to_the_centre": [{"ligand": "Cl", "count": 1, "distances_Å": {"Zn–Cl": 2.074}, "bond_order": 0.48, "relaxed_force_constant_N_per_m": 261, "ligand's_intrinsic_charge_e": -0.69}, {"ligand": "NH2", "count": 1, "distances_Å": {"Zn–N": 1.801}, "bond_order": 0.59, "relaxed_force_constant_N_per_m": 307, "ligand's_intrinsic_charge_e": -0.64}], "angles_degrees": {"Cl–Zn–N": [176]}, "centre's_charge_e": {"intrinsic": 1.33, "Bader": 1.08}, "dipole_moment_D": 2.26, "highest_filled_level_eV": -7.48, "orbital_gap_eV": 6.38, "zero_point_energy_kJ_per_mol": 68.4, "entropy_at_298_K_J_per_mol_K": 295, "strongest_harmonic_infrared_bands_[cm⁻¹,km/mol]": [[412, 12], [476, 132], [701, 53], [788, 19], [3654, 18]], "atoms_Å": "Zn 0.000 0.000 0.000; Cl -1.628 1.270 -0.195; N 1.467 -1.044 0.054; H 1.306 -2.033 -0.071; H 2.058 -0.929 0.866"}}, {"species": "ZnCl", "name": "zinc monochloride", "formula": "ClZn", "spin": "doublet", "⟨S²⟩_in_ωB97M-V": 0.753, "starts_relaxed": {"by the learned potential": 8, "by DFT, until clearly higher": 1}, "in_PBE0-D3(BJ)": {"bonds_to_the_centre": [{"ligand": "Cl", "count": 1, "distances_Å": {"Zn–Cl": 2.141}, "bond_order": 0.5, "relaxed_force_constant_N_per_m": 191, "ligand's_intrinsic_charge_e": -0.76}], "centre's_charge_e": {"intrinsic": 0.76, "Bader": 0.58}, "centre's_intrinsic_spin_population": 0.76, "dipole_moment_D": 2.68, "highest_filled_level_eV": -6.67, "orbital_gap_eV": 3.07, "zero_point_energy_kJ_per_mol": 2.2, "entropy_at_298_K_J_per_mol_K": 244, "strongest_harmonic_infrared_bands_[cm⁻¹,km/mol]": [[376, 42]], "atoms_Å": "Zn 0.000 0.000 0.000; Cl 0.016 0.738 2.009"}}, {"species": "NH2", "name": "aminyl radical", "formula": "H2N", "smiles": "[NH2]", "spin": "doublet", "⟨S²⟩_in_ωB97M-V": 0.753}], "run_times": ["search over shapes, conformers and spins, with the learned potential OrbMol-v2, 3 runs (2 to 5 atoms): 13 to 16 s each on 4 vCPUs (AMD EPYC).", "PBE0-D3(BJ) relaxations and vibrations, in the DFT code, 3 runs (2 to 5 atoms): 11 to 71 s each on 4 vCPUs (AMD EPYC).", "single points in four functionals, with PBE0's charges and bond orders, in the DFT code, 3 runs (2 to 5 atoms): 10 to 36 s each on 4 vCPUs (AMD EPYC).", "CCSD(T) in a triple-zeta basis, and MP2 in a quadruple-zeta one, in the DFT code (5 atoms): 13 s on 8 vCPUs (AMD EPYC).", "CCSD(T) in a triple-zeta basis, and MP2 in a quadruple-zeta one, in the DFT code, 2 runs (2 to 3 atoms): 6 to 9 s each on 4 vCPUs (AMD EPYC).", "PBE0-D3(BJ) single points of the two unrelaxed fragments, in the DFT code (2 atoms): 5 s on 4 vCPUs (AMD EPYC)."]}